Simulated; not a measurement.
{"material": "SrHgSn", "space_group": "P6_3mc (186)", "method": "Plane-wave PAW DFT in our DFT code, on a perfect, fully ordered crystal, which may really be disordered, or stable only at another pressure or temperature. The main method, r²SCAN, relaxed it at 0 K within its space group, and searched its primitive cell for a lower electronic or magnetic state. Its Fermi surface is in r²SCAN, PBEsol, LAK (the meta-GGA of Lebeda, Aschebrock and Kümmel), HSE06 and r²SCAN with spin–orbit coupling, all from that structure and any moments, with no further search. Spin–orbit coupling is left out unless it's named. The interpolated bands were cut into sheets at a row of energies, for a thermal mean at 295 K, and Chambers's formula was summed over the electrons' semiclassical orbits on them, without magnetic breakdown. Except in any section on phonons, the scattering isn't calculated. Every state is assumed to have either the same mean free path λ or the same relaxation time, whose size then cancels from the weak-field Hall coefficient.", "definitions": "The Hall tensor R is that of E = (R B) × J, and is negative for electrons. Its mean is a third of its trace. The Hall density is 1/|eR|, from that mean, and counts the carriers only for a single round pocket. ρλ is the resistivity times an equal path, and its mean is that of the mean conductivity. The Hall mobility is the size of the mean R over the mean resistivity, so in an anisotropic metal it mixes directions. It's left out where the anisotropy is extreme, or puts it above the mobility for every choice of axes. The ballistic conductance is per area of the named plane. x lies along a, y in the plane of a and b, and z at right angles to both.", "tests": "Our tests, as shares of a Hall tensor's largest component (or of 0.5e-10 m³/C, if that is more), for assumed scattering: in the main method, finer meshes and sheets moved about 4,000 metals' tensors at 0 K by a median 0.3%, about one in 100 by over 10%, and the worst by 56%. Our own sum over the triangles stands in for the orbits where the usual sheets failed, where ρλ differs over tenfold between directions, or where the tensors at 0 and 295 K lie very far apart. In PBEsol, VASP with BoltzTraP2 repeated 131 cells of up to 8 atoms within a median 2.5% for equal paths and 5% for equal times, though a tenth were over about 20% off, and the worst 73%. The finer settings moved the mean transverse magnetoresistance at 100 T nm by a median 0.3% of itself and up to 20%, where it's over 0.001%. HSE06's k-mesh is twice as coarse as the others', and neither it nor the phonons' meshes were tested.", "lab_check": "Our Hall coefficients missed their lab check, which was fixed beforehand for equal paths. In 15 nonmagnetic compounds at room temperature, two of them silicides and none an aluminide, the main method's differed from the measured ones by a median 59%, with one sign wrong, and 5 of 14 elements' signs were wrong too. For equal times the compounds' differed by 57%, with no sign wrong. With the phonons' own scattering they differed by 39%, with no sign wrong, in the 14 that gave a value. Most of the measurements are of films or were read off figures, and three doubtful ones were left out. Other studies of three of our worst misses, which we looked for only afterwards, differ from those used by up to tenfold and lie nearer to ours, so these figures may overstate our errors up to twofold.", "doubts": ["Some of these results are doubtful; see the notes after them."], "with_the_phonons'_scattering": "Its phonons weren't calculated, so its stability is unchecked too.", "Hall_coefficient_at_295_K_for_assumed_scattering_1e-10_m3_C": {"r²SCAN": {"equal_mean_free_paths": {"field along a": -43.9, "field along c": -147.0, "mean": -78.1}, "equal_relaxation_times": {"field along a": -17.9, "field along c": -228.0, "mean": -87.8}}, "PBEsol": {"equal_mean_free_paths": {"field along a": -50.6, "field along c": -50.1, "mean": -50.4}, "equal_relaxation_times": {"field along a": -21.5, "field along c": -73.1, "mean": -38.7}}, "LAK": {"equal_mean_free_paths": {"field along a": -18.4, "field along c": -180.0, "mean": -72.3}, "equal_relaxation_times": {"field along a": -11.7, "field along c": -274.0, "mean": -99.3}}, "HSE06": {"equal_mean_free_paths": {"field along a": -38.3, "field along c": -173.0, "mean": -83.3}, "equal_relaxation_times": {"field along a": -15.3, "field along c": -275.0, "mean": -102.0}}, "r²SCAN with spin–orbit coupling": {"equal_mean_free_paths": {"field along a": -39.1, "field along c": -154.0, "mean": -77.4}, "equal_relaxation_times": {"field along a": -14.3, "field along c": -245.0, "mean": -91.3}}}, "its_mean_for_equal_paths": {"sign": "All 5 methods with a value have it negative, though they share that assumption.", "range_across_methods_1e-10_m3_C": 32.9, "as_percent_of_their_mean_size": 46.0}, "from_that_mean": {"r²SCAN": {"sign": "as of electrons", "Hall_density_1e22_per_cm3": 0.0799, "Hall_density_per_atom": 0.0234, "Hall_mobility_for_each_nm_of_path_cm2_V_s": 5.06}, "PBEsol": {"sign": "as of electrons", "Hall_density_1e22_per_cm3": 0.124, "Hall_density_per_atom": 0.0363, "Hall_mobility_for_each_nm_of_path_cm2_V_s": 7.06}, "LAK": {"sign": "as of electrons", "Hall_density_1e22_per_cm3": 0.0863, "Hall_density_per_atom": 0.0253, "Hall_mobility_for_each_nm_of_path_cm2_V_s": 4.01}, "HSE06": {"sign": "as of electrons", "Hall_density_1e22_per_cm3": 0.0749, "Hall_density_per_atom": 0.0219, "Hall_mobility_for_each_nm_of_path_cm2_V_s": 4.62}, "r²SCAN with spin–orbit coupling": {"sign": "as of electrons", "Hall_density_1e22_per_cm3": 0.0806, "Hall_density_per_atom": 0.0236, "Hall_mobility_for_each_nm_of_path_cm2_V_s": 4.77}}, "by_band_in_r²SCAN_for_equal_paths": {"about": "The bands near the Fermi level, upwards in energy, but for those with next to no part. Two that a screw axis sticks together on a face of the zone count as one.", "bands": [{"percent_of_the_conductivity": 40.1, "part_of_the_mean_Hall_coefficient_1e-10_m3_C": 77.3}, {"percent_of_the_conductivity": 59.9, "part_of_the_mean_Hall_coefficient_1e-10_m3_C": -155.0}]}, "magnetoresistance": {"about": "The rise of the resistivity in a field, in % and to no finer than 0.001, for equal paths. It depends only on the field times the path. A mean is over fields and currents along x, y and z. These values have no lab check.", "transverse_mean": {"r²SCAN": {"100 T nm": 7.7, "1000 T nm": 200.0}, "PBEsol": {"100 T nm": 5.9, "1000 T nm": 170.0}, "LAK": {"100 T nm": 8.0, "1000 T nm": 210.0}, "HSE06": {"100 T nm": 8.3, "1000 T nm": 220.0}, "r²SCAN with spin–orbit coupling": {"100 T nm": 6.6, "1000 T nm": 210.0}}, "longitudinal_mean": {"r²SCAN": {"100 T nm": 2.4, "1000 T nm": 24.0}, "PBEsol": {"100 T nm": 2.1, "1000 T nm": 24.0}, "LAK": {"100 T nm": 2.6, "1000 T nm": 24.0}, "HSE06": {"100 T nm": 2.7, "1000 T nm": 25.0}, "r²SCAN with spin–orbit coupling": {"100 T nm": 2.2, "1000 T nm": 28.0}}, "in_r²SCAN_at_100_T_nm": {"field along x": {"current along x": 3.0, "current along y": 8.6, "current along z": 5.9}, "field along y": {"current along x": 8.5, "current along y": 3.2, "current along z": 6.0}, "field along z": {"current along x": 8.5, "current along y": 8.5, "current along z": 1.1}}}, "Fermi_surface": {"r²SCAN": {"rho_lambda_1e-16_ohm_m2": {"along a": 137.0, "along c": 206.0, "mean": 154.0}, "mean_speed_1e5_m_s": 6.44, "ballistic_conductance_1e15_S_m2": {"(0001)": 0.0396, "(10-10)": 0.0524, "(11-20)": 0.0521, "(10-11)": 0.0499}}, "PBEsol": {"rho_lambda_1e-16_ohm_m2": {"along a": 63.4, "along c": 95.8, "mean": 71.4}, "mean_speed_1e5_m_s": 5.32, "ballistic_conductance_1e15_S_m2": {"(0001)": 0.0835, "(10-10)": 0.112, "(11-20)": 0.113, "(10-11)": 0.108}}, "LAK": {"rho_lambda_1e-16_ohm_m2": {"along a": 160.0, "along c": 243.0, "mean": 181.0}, "mean_speed_1e5_m_s": 6.45, "ballistic_conductance_1e15_S_m2": {"(0001)": 0.0335, "(10-10)": 0.0448, "(11-20)": 0.0445, "(10-11)": 0.0427}}, "HSE06": {"rho_lambda_1e-16_ohm_m2": {"along a": 158.0, "along c": 251.0, "mean": 181.0}, "mean_speed_1e5_m_s": 6.65, "ballistic_conductance_1e15_S_m2": {"(0001)": 0.0328, "(10-10)": 0.0451, "(11-20)": 0.0448, "(10-11)": 0.0428}}, "r²SCAN with spin–orbit coupling": {"rho_lambda_1e-16_ohm_m2": {"along a": 141.0, "along c": 235.0, "mean": 162.0}, "mean_speed_1e5_m_s": 6.15, "ballistic_conductance_1e15_S_m2": {"(0001)": 0.0356, "(10-10)": 0.0506, "(11-20)": 0.0505, "(10-11)": 0.0476}}}, "at_0_K": {"Hall_coefficient_1e-10_m3_C": {"r²SCAN": {"equal_mean_free_paths": {"field along a": -22.2, "field along c": -253.0, "mean": -99.3}, "equal_relaxation_times": {"field along a": -9.52, "field along c": -264.0, "mean": -94.5}}, "PBEsol": {"equal_mean_free_paths": {"field along a": -65.1, "field along c": -55.8, "mean": -62.0}, "equal_relaxation_times": {"field along a": -29.6, "field along c": -77.0, "mean": -45.4}}, "LAK": {"equal_mean_free_paths": {"field along a": 96.7, "field along c": -254.0, "mean": -20.2}, "equal_relaxation_times": {"field along a": -2.58, "field along c": -310.0, "mean": -105.0}}, "HSE06": {"equal_mean_free_paths": {"field along a": -6.75, "field along c": -319.0, "mean": -111.0}, "equal_relaxation_times": {"field along a": -9.87, "field along c": -340.0, "mean": -120.0}}, "r²SCAN with spin–orbit coupling": {"equal_mean_free_paths": {"field along a": -70.9, "field along c": -188.0, "mean": -110.0}, "equal_relaxation_times": {"field along a": -12.5, "field along c": -284.0, "mean": -103.0}}}, "largest_change_of_a_component_with_finer_meshes_and_sheets_in_r²SCAN": {"equal_mean_free_paths": {"1e-10_m3_C": 0.5, "percent_of_the_largest_component": 0.2}, "equal_relaxation_times": {"1e-10_m3_C": 0.48, "percent_of_the_largest_component": 0.2}}}, "copper_calculated_likewise": {"Hall_coefficient_at_295_K_1e-10_m3_C": {"with_the_phonons'_scattering": {"r²SCAN": -0.399, "PBEsol": -0.389, "RPBE": -0.477}, "equal_mean_free_paths": {"r²SCAN": -0.357, "PBEsol": -0.358, "LAK": -0.35, "HSE06": -0.375}, "equal_relaxation_times": {"r²SCAN": -0.452, "PBEsol": -0.453, "LAK": -0.444, "HSE06": -0.472}}, "transverse_magnetoresistance_at_100_T_nm_percent": {"r²SCAN": 0.027, "PBEsol": 0.027, "LAK": 0.027, "HSE06": 0.028}}, "structure_in_r²SCAN": {"conventional_cell": {"lengths_A": [4.9299, 4.9299, 8.3544], "angles_deg": [90.0, 90.0, 120.0]}, "primitive_vectors_A": [[4.9299, 0.0, 0.0], [-2.4649, 4.2694, 0.0], [0.0, 0.0, 8.3544]], "fractional_sites": [["Sr", 0.0, 0.0, 0.0001], ["Sr", 0.0, 0.0, 0.5001], ["Hg", 0.3333, 0.6667, 0.2045], ["Hg", 0.6667, 0.3333, 0.7045], ["Sn", 0.3333, 0.6667, 0.7825], ["Sn", 0.6667, 0.3333, 0.2825]]}, "notes_on_the_results": {"doubts": ["In r²SCAN, LAK, HSE06 and r²SCAN with spin–orbit coupling its Fermi surface is small, so a slight shift of its bands or slight doping could change these values greatly."]}, "run_times": ["r²SCAN relaxation of the crystal, with a search for lower electronic states, in our DFT code (6 atoms): 321 s on 16 vCPUs (Intel Xeon).", "r²SCAN Fermi sheets at 295 K, with their orbits in a magnetic field, in our DFT code (6 atoms): 125 s on 16 vCPUs (AMD EPYC).", "r²SCAN Fermi sheets at 0 K, with their orbits in a magnetic field, in our DFT code, 2 runs (6 atoms): 21 to 108 s each on 16 vCPUs (AMD EPYC, Intel Xeon).", "PBEsol Fermi sheets at 295 K, with their orbits in a magnetic field, in our DFT code (6 atoms): 302 s on 16 vCPUs (Intel Xeon).", "PBEsol Fermi sheets at 0 K, with their orbits in a magnetic field, in our DFT code (6 atoms): 21 s on 16 vCPUs (AMD EPYC).", "LAK Fermi sheets at 295 K, with their orbits in a magnetic field, in our DFT code (6 atoms): 92 s on 16 vCPUs (AMD EPYC).", "LAK Fermi sheets at 0 K, with their orbits in a magnetic field, in our DFT code (6 atoms): 28 s on 16 vCPUs (Intel Xeon).", "HSE06 Fermi sheets at 295 K, with their orbits in a magnetic field, in our DFT code (6 atoms): 192 s on 16 vCPUs (AMD EPYC).", "HSE06 Fermi sheets at 0 K, with their orbits in a magnetic field, in our DFT code (6 atoms): 48 s on 16 vCPUs (AMD EPYC).", "r²SCAN with spin–orbit coupling Fermi sheets at 295 K, with their orbits in a magnetic field, in our DFT code (6 atoms): 498 s on 16 vCPUs (Intel Xeon).", "r²SCAN with spin–orbit coupling Fermi sheets at 0 K, with their orbits in a magnetic field, in our DFT code (6 atoms): 50 s on 16 vCPUs (AMD EPYC)."]}